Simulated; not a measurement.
{"formula": "LaTiTaO6", "space_group": "C2", "property": "Seebeck coefficient against doping and temperature", "of": {"carriers": "holes"}, "method": {"name": "Boltzmann equation at a constant relaxation time, on r²SCAN's bands with spin–orbit coupling", "program": "The DFT code and BoltzTraP2 26.3.1", "known_error": "In our only tests with gaps over 1 eV in r²SCAN, on three oxides and TiCoSb, whose gaps reach 2.2 eV, it fell short of all 14 measured coefficients, typically by a third."}, "notes": ["BoltzTraP2 interpolated the bands from 91 k-points that symmetry leaves distinct, and misses further points near the edges by about 3 meV.", "Each mass is that of one parabolic band with as many holes and the same conductivity or Seebeck coefficient.", "The values without an axis are for grains of all orientations side by side. In so low a symmetry the axes are the conductivity's principal ones, which are found anew at each doping and temperature.", "While one sign of carrier conducts, the coefficient depends on how the relaxation time changes with energy, and not on its length. The second set of values has scattering in proportion to the density of states, which in doped crystals missed measurements by more, nearly always falling short, and sometimes had the wrong sign.", "Doping only moves the Fermi level in the static crystal's bands, which is crude at 10²¹ per cm³. Phonon drag and polarons are left out, and whether the crystal can be so doped or so heated isn't calculated.", "The remaining notes are on the crystal's structure and ground state.", "In a wide-gap oxide of Ti, V, Nb, Ta, Mo or W, the gap in r²SCAN is typically 0 to 15% below the measured edge of absorption, by our tests."], "caution": "Some of these results are doubtful; see the notes after them.", "values": {"net_doping_per_cm3": [1e+18, 1e+19, 1e+20, 1e+21], "seebeck_coefficient_microvolt_per_K": {"300 K": [693, 495, 302, 133], "600 K": [800, 602, 405, 216], "900 K": [851, 653, 455, 260]}, "seebeck_coefficient_with_scattering_by_density_of_states_microvolt_per_K": {"300 K": [581, 383, 194, 53], "600 K": [713, 515, 319, 139], "900 K": [783, 584, 387, 198]}, "seebeck_coefficient_by_axis_microvolt_per_K": {"best conducting": {"300 K": [701, 503, 310, 138], "600 K": [798, 600, 402, 211], "900 K": [845, 646, 448, 252]}, "second": {"300 K": [681, 483, 290, 126], "600 K": [794, 595, 398, 210], "900 K": [873, 674, 476, 283]}, "third": {"300 K": [689, 491, 298, 128], "600 K": [813, 615, 418, 232], "900 K": [843, 645, 447, 252]}}, "conductivity_over_relaxation_time_1e18_per_ohm_m_s": {"300 K": [0.0067, 0.067, 0.64, 4.8], "600 K": [0.0038, 0.038, 0.38, 3.4], "900 K": [0.0028, 0.028, 0.28, 2.7]}, "conductivity_over_relaxation_time_by_axis_1e18_per_ohm_m_s": {"best conducting": {"300 K": [0.01, 0.1, 0.96, 7.6], "600 K": [0.0059, 0.059, 0.58, 5.3], "900 K": [0.0043, 0.043, 0.42, 4.0]}, "second": {"300 K": [0.0055, 0.055, 0.52, 3.6], "600 K": [0.003, 0.029, 0.29, 2.6], "900 K": [0.0021, 0.021, 0.21, 2.0]}, "third": {"300 K": [0.0045, 0.045, 0.43, 3.1], "600 K": [0.0027, 0.027, 0.26, 2.4], "900 K": [0.0021, 0.021, 0.21, 1.9]}}, "fermi_level_below_the_valence_band_top_eV": {"300 K": [-0.14, -0.08, -0.02, 0.05], "600 K": [-0.36, -0.24, -0.12, 0.01], "900 K": [-0.6, -0.42, -0.25, -0.06]}, "conductivity_mass_in_electron_masses": {"300 K": [4.2, 4.2, 4.4, 5.9], "600 K": [7.3, 7.3, 7.4, 8.3], "900 K": [9.9, 9.9, 10, 11]}, "seebeck_mass_in_electron_masses": {"300 K": [4.7, 4.7, 4.8, 5.2], "600 K": [5.4, 5.4, 5.4, 5.5], "900 K": [5.3, 5.3, 5.3, 5.3]}, "highest_power_factor_over_relaxation_time_1e10_W_per_m_K2_s": {"300 K": 8.9, "600 K": 16, "900 K": 18}, "doping_at_that_power_factor_per_cm3": {"300 K": 6e+20, "600 K": 1e+21, "900 K": 1e+21}, "seebeck_coefficient_at_that_power_factor_microvolt_per_K": {"300 K": 166, "600 K": 216, "900 K": 260}, "gap_of_these_bands_eV": 3.9}, "structure": {"cell": {"a": 11.226, "b": 8.861, "c": 5.272, "beta": 115.09}, "sites": [["La", "2a", 0, 0, 0], ["La", "2b", 0, 0.3877, 0.5], ["Ti", "4c", 0.2365, 0.6112, 0.2022], ["Ta", "4c", 0.2336, 0.7755, 0.6989], ["O", "4c", 0.1405, 0.1536, 0.4007], ["O", "4c", 0.1411, 0.2347, 0.8997], ["O", "4c", 0.1418, 0.6124, 0.7944], ["O", "4c", 0.1413, 0.7723, 0.2887], ["O", "4c", 0.1412, 0.9398, 0.7733], ["O", "4c", 0.146, 0.4515, 0.2789]], "relaxed_in": "r²SCAN", "starting_structure": "a calculated one from the Materials Project"}, "ground_state": {"method": "r²SCAN", "program": "dft", "energy_above_hull_meV_per_atom": 16, "magnetic_order": "none"}, "notes_on_the_results": {"notes": ["The bands have a gap of 3.90 eV, against a gap of 3.93 eV without spin–orbit coupling. r²SCAN puts empty f bands too low and filled ones too high, so these results would be unreliable if the narrow f bands of La lay near a band edge, which this calculation doesn't tell.", "Within 0.3 eV of their top, the valence bands have maxima at a point near k = (0, 0.63, 0) (2 valleys, in one spin–orbit branch), at a point near k = (0, 0.67, 0) (2 valleys, in one spin–orbit branch, 0.02 eV lower), at Γ (one valley, in one spin–orbit branch, 0.06 eV lower), at a point near k = (0.17, 0, −0.02) (2 valleys, in one spin–orbit branch, 0.12 eV lower) and further off at other points. Here k is in the reciprocal axes of the conventional cell. Valleys with a barrier of under 15 meV between them count as one. Where the coupling parts the spins, a valley that is named for a point may lie beside it.", "The highest power factor is sought among the dopings of 10¹⁷ to 10²¹ per cm³ that give the coefficient the carriers' own sign, and leave the Fermi level within 0.5 eV of the gap. At 600 and 900 K it is still rising at one of those limits.", "The remaining notes are on the crystal's structure and ground state.", "The crystal lies 16 meV per atom above another structure of this formula, one from the Materials Project in space group Pna2_1."]}, "run_times": {"this_property": ["r²SCAN+SOC single point with band energies, 2 runs (18 atoms, 36 k-points): 37 s (bands at 54 k-points) and 65 s (bands at 77 k-points) on 16 vCPUs (Intel Xeon).", "BoltzTraP2, band interpolation and Boltzmann transport (18 atoms, 40 bands, 91 irreducible k-points): 10 s on 4 vCPUs (Intel Xeon).", "BoltzTraP2, band interpolation and search for valleys (18 atoms, 40 bands, 91 irreducible k-points): 3 s on 4 vCPUs (Intel Xeon).", "Together these used 28 vCPU-minutes."]}}